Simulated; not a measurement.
{"formula": "Hf2Co3Ru", "space_group": "R-3m", "property": "orbital make-up of the electronic states", "method": {"name": "r²SCAN, with Löwdin's projections of the states", "program": "our DFT code", "known_error": "In our tests on 61 crystals, our DFT code and VASP agreed within 0.05 eV on a centre and 1 point on a share nine times in ten, but another choice of orbitals often changes a share by 10 to 60% of itself, and typically moves a centre by 0.1 eV, or by 0.3 for an early metal's d and 0.7 for a metal's p."}, "notes": ["Our DFT code projects the states on free atoms' orbitals, made orthogonal by Löwdin's method, and our own script averages over energy, so counts and shares are approximate.", "A shell's centre is the mean energy of the middle 80% of its filled states, over all its element's atoms, and its marks are the means around their 10% and 90% points. Its count includes its share of the bonds, so a formally empty shell has one too.", "Energies are from the Fermi level, and states are counted down to −12 eV, or −17 for Hf 5d. A shell may have gaps between its marks, so its centre is a mean and needn't be a level. Weight in a distant band can pull a mark far out, and the centre too.", "Densities of states are of both spins, and are converged to about 5%, except beside narrow peaks and in dips. Those at the Fermi level are averaged over about 0.1 eV, so beside a steep edge they take in its tail.", "The rest of the states lies in shells that aren't named, such as most elements' outer s, or in no orbital, as between the atoms. Most metals' empty p shells aren't projected on, so their neighbours' counts and shares take in part of that weight.", "These states are calculated without spin–orbit coupling, which would split Hf 5d.", "The remaining notes are on the crystal's structure and ground state.", "r²SCAN puts the magnetic metals Cr, Fe and Co too low in energy beside many of their compounds, so one that has been made can seem unstable, most of all where that element is among its competing phases.", "r²SCAN can give a metal moments that are too large, or that the real one lacks, and can choose the wrong order."], "values": {"filled_shells": {"Hf 5d": {"electrons_per_atom": 3.1, "centre_eV": -2.66, "lower_mark_eV": -5.0, "upper_mark_eV": -0.6}, "Ru 4d": {"electrons_per_atom": 7.4, "centre_eV": -2.97, "lower_mark_eV": -4.9, "upper_mark_eV": -0.9}, "Co 3d": {"electrons_per_atom": 7.7, "centre_eV": -2.52, "lower_mark_eV": -4.3, "upper_mark_eV": -0.7}}, "states_at_the_fermi_level_per_eV_per_atom": 0.84, "mean_states_per_eV_per_atom_in_ranges_from_the_fermi_level": {"−1.5 to 0 eV": 0.95, "−0.3 to 0 eV": 1.02, "0 to 0.3 eV": 0.58, "0 to 1.5 eV": 1.0}, "shares_at_the_fermi_level_percent": {"Co 3d": 51, "Hf 5d": 24, "Ru 4d": 12, "the rest": 13}, "states_at_the_fermi_level_per_eV_per_atom_of_its_element": {"Hf 5d": 0.59, "Ru 4d": 0.58, "Co 3d": 0.86}}, "structure": {"cell": {"a": 4.888, "c": 12.524}, "sites": [["Hf", "6c", 0, 0, 0.3773], ["Ru", "3a", 0, 0, 0], ["Co", "9d", 0.5, 0, 0.5]], "relaxed_in": "r²SCAN", "starting_structure": "a guess, made by putting other elements into a known structure and scaling its cell"}, "ground_state": {"method": "r²SCAN", "program": "our DFT code", "energy_above_hull_meV_per_atom": 123, "magnetic_order": "ferromagnetic"}, "notes_on_the_results": {"notes": ["Within 1.5 eV of the Fermi level the density of states, per eV and atom and averaged over about 0.1 eV, is highest (1.72) at +0.80 eV. It stays above half of that from +0.53 to +1.18 eV. Within 1.5 eV of the Fermi level it is lowest (0.46) at +0.25 eV."]}, "run_times": {"this_property": ["Our DFT code, r²SCAN single point with density of states (6 atoms, 9×9×9 k-mesh, 16×16×16 k-mesh for the density of states, spin-polarised): 34 s on 16 vCPUs (AMD EPYC)."]}}